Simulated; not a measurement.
{"formula": "BaPd(PO4)2", "space_group": "C2/m", "property": "point defect", "of": {"defect": "K on Ba's site"}, "method": {"name": "r²SCAN supercell at one k-point, searched from several starting structures in PBEsol, corrected for its size, and set against HSE06's band edges", "program": "VASP 6.6.1, with our DFT code for the band edges and the permittivity, and pydefect 0.10.1 for the correction", "known_error": "Twenty-four acceptors' levels were 0.26 eV from measured ones on average, and mostly too deep; formation energies were 0.5 eV off for Schottky and Frenkel pairs, nearly all in halides, and a like calculation of neutral oxygen vacancies was 0.8 eV off."}, "notes": ["Charges from +1 to −1 were calculated, in a supercell of 96 atoms whose images lie 10.6 Å apart. There, at one mean-value k-point, away from Γ, VASP relaxed ten defect structures with PBEsol, and then, with r²SCAN, the best at each charge that the defect held. A relaxation stops, often at its first step in the second functional, once it is predicted to gain under 4 meV more in the first or 8 meV in the second, and that gain is counted. One that runs out of steps may have up to 50 meV left. The size correction (after Kumagai and Oba) uses a static permittivity of 7.2 to 12.8 by axis.", "Only the nearest neighbours are listed, so longer bonds may be left out. In such a compound of Pd, HSE06's gap may be too wide as well as too narrow, and the levels' depths err with it. The edges' error also passes into the formation energies of charged states, and of those with a shallow or localised carrier.", "The remaining notes are on the crystal's structure and ground state.", "In our tests on compounds of Rh, Ir, Pd, Pt or Au with oxygen or a halogen, the gap in r²SCAN was typically 30 to 50% narrower than HSE06's, which may itself be too wide."], "caution": "Some of these results are doubtful; see the notes after them.", "structure": {"cell": {"a": 7.972, "b": 5.216, "c": 7.779, "beta": 95.59}, "sites": [["Ba", "2a", 0, 0, 0], ["Pd", "2c", 0, 0, 0.5], ["P", "4i", 0.3747, 0, 0.6963], ["O", "4i", 0.2471, 0, 0.5371], ["O", "4i", 0.3152, 0, 0.8753], ["O", "8j", 0.0098, 0.2577, 0.3118]], "relaxed_in": "r²SCAN", "starting_structure": "a calculated one from the Open Quantum Materials Database"}, "values": {"host_band_gap_eV": 2.6, "stable_charges": [0, -1], "further_charges_may_be_stable": true, "transition_levels": [{"charges": "0/-1", "above_valence_band_eV": null, "below_conduction_band_eV": null}], "formation_energy_with_fermi_level_at_valence_band_top_eV": {"0": null, "-1": 1.67}, "formation_energy_with_fermi_level_in_mid_gap_eV": 0.37, "growth_for_these_energies": {"chemical_potentials_from_elements_at_0_K_eV": {"K": -4.37, "Ba": -8.95}, "in_equilibrium_with": ["solid BaPdP₂O₇ from the Materials Project", "solid PdP₂O₇ (structure by analogy)", "solid K₂PdP₂O₇ from the Materials Project"]}}, "ground_state": {"method": "r²SCAN", "program": "our DFT code", "energy_above_hull_meV_per_atom": 2, "magnetic_order": "none"}, "notes_on_the_results": {"notes": ["Aligned by the mean electrostatic potential, HSE06's valence-band top lies 1.03 eV below r²SCAN's, and its conduction-band bottom 0.32 eV above r²SCAN's, whose gap is 1.25 eV with the supercell's settings. Unless it is said below, a deep level stays put while those edges move, so its depth changes by that edge's shift.", "The level (0/−1) isn't settled: at a charge of 0, the search for a trapped hole found only one that has at most a quarter of its orbital on any one atom, and whose depth this method can't give. Such a carrier can still be a small polaron that one atom shares with its neighbours. By r²SCAN or r²SCAN+rVV10, with the self-interaction taken out, most that we examined had over two thirds of their orbital on seven atoms. It isn't known whether the defect can turn positive.", "At a charge of −1, it has 10 O at 2.75 to 3.21 Å, where Ba had 10 O at 2.77 to 3.10 Å.", "By these energies the crystal can't form from O₂ at 1000 K and 1 bar (−1.10 eV for O), so the growth that needs the least of that gas is taken, whether or not it is the best.", "These further numbers aren't settled. A state at a charge of 0 isn't counted, since a carrier might trap itself more deeply. If it is counted, then by r²SCAN's own states, at +1, 0 and −1, (0/−1) lies 3.37 eV inside the valence band. A level so far inside a band says little of the defect, since one of its two states is then far from the lowest at its charge. At a charge of 0 the search for a trapped hole found one that is bound by 0.54 eV, but only 19% of it lies on its leading atom. The distortion that traps the hole costs 0.34 eV, so that its light would peak at 1.72 eV.", "These numbers aren't settled, and are only for information. With the Fermi level at the valence-band top, the formation energy came out at 1.42 eV or less at a charge of 0. A bound isn't a run's energy, but that of the next charge with a weakly bound carrier added.", "With the Fermi level at the valence-band top, the formation energy is 3.40 eV at a charge of +1. By these runs that charge is never stable, and in a larger cell the defect may not keep it.", "With the Fermi level less than 0.93 eV below the conduction-band bottom its energy is below zero, so it would form until it had pushed the Fermi level back."]}, "run_times": {"this_property": ["Our DFT code, r²SCAN single point (12 atoms, 64 k-points): 9 s on 4 vCPUs (Intel Xeon).", "Our DFT code, HSE06 single point with band energies (12 atoms, 108 k-points, bands at 9 k-points): 4.3 min on 16 vCPUs (Intel Xeon).", "Our DFT code, r²SCAN single point with band energies (12 atoms, 108 k-points, bands at 4 k-points): 15 s on 4 vCPUs (Intel Xeon).", "Our DFT code, r²SCAN DFPT Γ-point phonons, permittivity and Born charges with their ground state (12 atoms, 96 k-points, further k-points of its own for the field's response): 31 s on 16 vCPUs (Intel Xeon).", "pydefect, finite-size charge corrections, 17 runs: 2 to 4 s each on 4 vCPUs (AMD EPYC), summing to 52 s.", "Its runs, timed or not, include those on the perfect crystal, and any on an element, but not those behind its hull of competing phases."]}}